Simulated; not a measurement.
{"formula": "Bi3InO7", "space_group": "C222_1", "property": "band gap", "method": {"name": "HSE06, without phonons or spin–orbit coupling, but for the values that name the coupling", "program": "dft"}, "notes": ["HSE06's band edges were sought on its k-mesh, at points where the ground state's bands lie at or near their edges, and where its own levels pointed to a narrower gap. So a place that symmetry doesn't fix is usually taken from those bands, and is only rough.", "The change that spin–orbit coupling makes to the gap is from HSE06 made self-consistent with it.", "Coordinates of k are in the reciprocal axes of the conventional cell."], "structure": {"cell": {"a": 7.806, "b": 10.663, "c": 7.648}, "sites": [["Bi", "4a", 0.0421, 0, 0], ["Bi", "8c", 0.231, 0.2653, 0.765], ["In", "4a", 0.5083, 0, 0], ["O", "4b", 0, 0.1488, 0.25], ["O", "4b", 0, 0.5913, 0.25], ["O", "4b", 0, 0.8502, 0.25], ["O", "8c", 0.1988, 0.357, 0.04], ["O", "8c", 0.2182, 0.3849, 0.4471]], "relaxed_in": "r²SCAN", "starting_structure": "a calculated one from the Alexandria database"}, "values": {"band_gap_eV": 0.37, "gap_type": "indirect", "valence_top_at": "Γ", "conduction_bottom_at": "near k = (0.6, 0.02, 0.42)", "least_direct_gap_eV": 0.51, "least_direct_gap_at": "near k = (0.58, 0.11, 0.44)", "band_gap_with_spin_orbit_eV": 0.39, "least_direct_gap_with_spin_orbit_eV": 0.5}, "ground_state": {"method": "r²SCAN", "program": "dft", "energy_above_hull_meV_per_atom": 87, "band_gap_eV": 0.22, "band_gap_with_spin_orbit_eV": 0.23, "magnetic_order": "none"}, "notes_on_the_results": {"notes": ["The coupling changes the ground state's gap, and its direct gaps on average, by so little that the bands are taken not to be inverted by it.", "The remaining notes are on the crystal's structure and ground state.", "The crystal lies 87 meV per atom above another structure of this formula, one from our own calculations in space group Ima2."], "on_the_method": {"known_error": "In our tests on 27 semiconductors to which it gave under 1 eV, HSE06 missed the measured gap by 0.2 eV on average."}}, "run_times": {"this_property": ["HSE06 single point with band energies, 10 runs (22 atoms): from 51 s (3×3×3 k-mesh, bands at 5 k-points) to 4.6 min (48 k-points, bands at 19 k-points) on 16 vCPUs (AMD EPYC), summing to 20 min.", "HSE06+SOC single point with band energies, 3 runs (22 atoms, 36 k-points): from 5.7 min (bands at 4 k-points) to 19 min (bands at 21 k-points) on 32 vCPUs (AMD EPYC), summing to 42 min.", "Together these used 28 vCPU-hours."]}}